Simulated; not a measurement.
{"formula": "BaPtAs2", "space_group": "Cmcm", "property": "plasma frequency and Fermi velocity", "method": {"name": "r²SCAN", "program": "The DFT code and BoltzTraP2 26.3.1", "known_error": "In our tests on 28 metals, its plasma frequencies missed the measured ones by 13% in the median and were mostly too high, most of all in the magnets Fe and FeSn, at 1.7 and 2.6 times the measured."}, "notes": ["BoltzTraP2 interpolated the bands from 484 irreducible k-points. The sums over the Fermi surface are at 300 K, without spin–orbit coupling. The plasma frequency is Drude's, unscreened. All electrons are taken to have one mean free path λ, which isn't calculated. Correlations that make electrons heavier are left out."], "values": {"plasma_frequency_eV": 3.87, "rms_fermi_velocity_1e5_m_per_s": 6.58, "resistivity_times_mean_free_path_1e-16_ohm_m2": 22.8, "lowest_plasma_frequency_eV": 2.26, "highest_plasma_frequency_eV": 4.53, "resistivity_times_mean_free_path_along_best_axis_1e-16_ohm_m2": 16.7, "resistivity_times_mean_free_path_along_worst_axis_1e-16_ohm_m2": 56.2}, "structure": {"cell": {"a": 4.708, "b": 17.192, "c": 4.647}, "sites": [["Ba", "4c", 0, 0.1049, 0.25], ["Pt", "4c", 0, 0.3114, 0.25], ["As", "4c", 0, 0.4612, 0.25], ["As", "4c", 0, 0.7495, 0.25]], "relaxed_in": "r²SCAN", "starting_structure": "a calculated one from the Materials Project"}, "ground_state": {"method": "r²SCAN", "program": "dft", "energy_above_hull_meV_per_atom": 27, "magnetic_order": "none"}, "notes_on_the_results": {"notes": ["The plasma frequency is 4.53 eV along c, 4.39 along a and 2.26 along b, with a root mean square of 3.87.", "The resistivity times λ is 16.7 × 10⁻¹⁶ Ω m² along c, 18.5 along a and 56.2 along b, with a harmonic mean of 22.8."]}, "run_times": {"this_property": ["r²SCAN single point with band energies (8 atoms, 280 k-points, bands at 84 k-points): 20 s on 4 vCPUs (AMD EPYC).", "r²SCAN single point with band energies, 4 runs (8 atoms, 280 k-points): from 10 s (bands at 192 k-points) to 27 s (bands at 484 k-points) on 16 vCPUs, summing to 69 s.", "BoltzTraP2, band interpolation and Boltzmann transport, 3 runs (8 atoms, 4 bands): from 6 s (84 irreducible k-points) to 6 s (484 irreducible k-points) on 4 vCPUs (AMD EPYC), summing to 18 s.", "Together these used 21 vCPU-minutes."]}}